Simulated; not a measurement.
{"formula": "RbAgCoBr4", "space_group": "P2_1/m", "property": "refractive index and optical absorption", "method": {"name": "r²SCAN+U+rVV10 by independent particles, moved to HSE06's gap, without excitons, local fields, phonons or spin–orbit coupling", "program": "dft", "known_error": "We have no test on magnets, and in our tests on 54 other crystals with direct gaps over 1.2 eV, it missed the refractive index measured below the gap by 3% on average."}, "notes": ["In a magnet one shift for all transitions is crude, and those within an ion's own shell, which colour many such crystals, are missing.", "The onsets share the error of HSE06's gap. In our tests on 44 magnetic insulators of 3d metals, HSE06 missed the measured gap, mostly an edge of absorption, by 0.7 eV on average, and was usually too wide.", "The remaining notes are on the crystal's structure and ground state.", "In our tests on five chlorides and bromides, the gap in r²SCAN with a U was up to 1.5 eV too narrow.", "r²SCAN+U+rVV10 can choose the wrong magnetic order, or give one to a crystal that really has none."], "structure": {"cell": {"a": 6.38, "b": 7.408, "c": 9.278, "beta": 107.21}, "sites": [["Rb", "2e", 0.2483, 0.25, 0.4295], ["Ag", "2e", 0.3342, 0.25, 0.9747], ["Co", "2e", 0.6974, 0.25, 0.817], ["Br", "2e", 0.842, 0.25, 0.6056], ["Br", "2e", 0.9701, 0.25, 0.0582], ["Br", "4f", 0.4425, -0.0018, 0.7815]], "relaxed_in": "r²SCAN+U+rVV10 (U = 2.3 eV on Co)", "starting_structure": "a calculated one from the Alexandria database"}, "values": {"refractive_index_at_long_wavelengths": 1.85, "electronic_permittivity": 3.43, "refractive_index_at_589_nm": 1.9, "refractive_index_at_589_nm_by_polarisation": {"at 5° from b": 1.88, "at 53° from a": 1.88, "at 36° from c": 1.93}, "birefringence_at_long_wavelengths": 0.042, "birefringence_at_589_nm": 0.046, "abbe_number": 25, "onset_of_direct_absorption_at_1_per_μm_eV": 3.77, "onset_above_band_gap_eV": 0.2, "onset_of_direct_absorption_at_10_per_μm_eV": 4.01, "direct_absorption_at_589_nm_per_μm": 0, "efficiency_of_an_ideal_solar_cell_0.5_μm_thick_by_direct_absorption_percent": 0.4}, "ground_state": {"method": "r²SCAN+U+rVV10", "program": "dft", "energy_above_hull_meV_per_atom": 28, "magnetic_order": "antiferromagnetic"}, "notes_on_the_results": {"notes": ["Every transition is moved up by 1.02 eV, which makes the least direct gap 3.57 eV, as in HSE06. That is also its band gap.", "The transition across r²SCAN+U+rVV10's least direct gap is forbidden or nearly so: its Kane energy 2|p|²/m is under 0.01 eV. The first transition at that point whose mean Kane energy is 1 eV or more lies 1.81 eV higher.", "Some polarisation reaches 1 per μm at 3.74 eV, and at 3.91 eV all of them do, a spread of 0.17 eV. The first polarisation lies at 36° from b and the last at 30° from c, 68° apart.", "Up to 11 eV, the mean ε₂, smoothed by 0.1 eV, has peaks of 1.0 at 4.1 eV and 4.9 at 9.0 eV."]}, "run_times": {"this_property": ["HSE06 single point with band energies (28 atoms, 8 k-points, bands at 4 k-points, spin-polarised): 74 s on 32 vCPUs (Intel Xeon).", "r²SCAN+U+rVV10 single point with independent-particle optics (28 atoms, 45 k-points, 312 bands, k·p interpolation between the k-points, spin-polarised): 7.7 min on 16 vCPUs (Intel Xeon).", "r²SCAN+U+rVV10 single point with independent-particle optics (28 atoms, 45 k-points, 1 k-point for the optics, 81 empty bands, spin-polarised): 4.3 min on 16 vCPUs (Intel Xeon).", "Together these used 3.9 vCPU-hours."]}}